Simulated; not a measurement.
{"formula": "OsICl6", "space_group": "C2/m", "property": "band gap", "method": {"name": "HSE06, without phonons or spin–orbit coupling", "program": "dft", "known_error": "In our one test on a magnet of a 4d or 5d metal HSE06's gap was about 2 eV wider than the measured one, and in 44 magnetic insulators of 3d metals it missed by 0.7 eV on average."}, "notes": ["Whether the gap is direct is judged in the zone of the magnetic cell, which is twice as large as the crystal's primitive cell and folds its bands.", "Spin–orbit coupling, which is left out, may change this gap.", "The remaining notes are on the crystal's structure and ground state.", "The magnetic orders were compared without spin–orbit coupling, which is strong on Os, and can change which is lowest.", "r²SCAN+rVV10 can choose the wrong magnetic order, or give one to a crystal that really has none."], "structure": {"cell": {"a": 10.648, "b": 7.783, "c": 6.852, "beta": 128.43}, "sites": [["Os", "2a", 0, 0, 0], ["I", "2d", 0, 0.5, 0.5], ["Cl", "4g", 0, 0.2923, 0], ["Cl", "4i", 0.1496, 0, 0.8666], ["Cl", "4i", 0.2304, 0, 0.424]], "relaxed_in": "r²SCAN+rVV10", "starting_structure": "a calculated one from the Alexandria database"}, "values": {"band_gap_eV": 1.04, "gap_type": "indirect", "least_direct_gap_eV": 1.29, "band_gap_with_spin_orbit_eV": null}, "ground_state": {"method": "r²SCAN+rVV10", "program": "dft", "energy_above_hull_meV_per_atom": 28, "band_gap_eV": 0.33, "band_gap_with_spin_orbit_eV": 0.3, "magnetic_order": "antiferromagnetic"}, "notes_on_the_results": {"notes": ["HSE06 with spin–orbit coupling isn't set up here for magnets. The change that the coupling makes in r²SCAN+rVV10 would leave a gap of 1.00 eV, but what it does to this partly filled shell there needn't hold in HSE06.", "The remaining notes are on the crystal's structure and ground state.", "The crystal's relaxation began in space group C2/c with 16 atoms in the primitive cell, and ended within 0.03 Å of the higher symmetry of space group C2/m."]}, "run_times": {"this_property": ["HSE06 single point with band energies (16 atoms, 3×3×3 k-mesh, bands at 8 k-points, spin-polarised): 72 s on 16 vCPUs (Intel Xeon)."]}}